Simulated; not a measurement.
{"formula": "Cu2OsCl6", "space_group": "R-3", "property": "relaxed structure and formation energy", "method": {"name": "r²SCAN+rVV10", "program": "dft", "known_error": "On layered crystals in our tests, it missed measured formation enthalpies by 0.08 eV per atom and volumes by 1.9% on average. Its competing phases and elements may have used any of our builds. Put on one zero, their energies agreed within 0.13 meV per atom in nine of ten, but about one magnetic run in fifty ended in another state."}, "notes": ["DFT took every step of the relaxation. No distortion of lower symmetry was looked for, except any that an order of spins or orbitals brings, so the crystal may be unstable against one.", "The values with spin–orbit coupling rest on a further run, with no atom moved and the spins started along c. All the others leave it out.", "The hull is built from a list of measured and predicted phases of these elements, in the same method. Most of those were relaxed by a learned potential and then loosely by DFT, which in a few left the potential's cell as it was.", "In our tests the cohesive energies of 22 transition metals missed by 0.4 eV per atom on average, and a compound carries its elements' errors in proportion.", "The formation energy is relative to fcc Cu, hcp Os and Cl₂ molecules.", "Our list of phases has no other structure of this formula, so none was compared.", "r²SCAN binds monovalent Cu in halides too weakly against divalent Cu and the metal, by 0.3 to 0.5 eV for each Cu atom in our tests against measurement. So it makes the real CuCl, CuBr and CuI unstable, and halides with less Cu too stable.", "Without a U, r²SCAN+rVV10 can turn an insulating oxide or halide with moments into a metal.", "The magnetic orders were compared without spin–orbit coupling, which is strong on Os, and can change which is lowest.", "r²SCAN+rVV10 can give a metal moments that are too large, or that the real one lacks, and can choose the wrong order."], "caution": "Some of these results are doubtful; see the notes after them.", "values": {"formation_energy_eV_per_atom": -0.675, "energy_above_hull_meV_per_atom": 49, "cohesive_energy_eV_per_atom": 3.42, "band_gap_eV": 0.0, "states_at_fermi_level_per_eV_per_atom": 0.15, "unenhanced_sommerfeld_coefficient_mJ_per_K2_per_mol_of_atoms": 0.36, "density_g_per_cm3": 4.72, "volume_Å3_per_atom": 20.71, "magnetic_order": "antiferromagnetic", "kind_of_order_is_decided_in_this_method": true, "net_moment_μB_per_formula_unit": 0.0, "formation_energy_with_spin_orbit_eV_per_atom": -0.684, "band_gap_with_spin_orbit_eV": 0.0, "states_at_fermi_level_with_spin_orbit_per_eV_per_atom": 0.17, "dimensions_of_bonding": 2, "is_polar": false, "nearest_neighbours_Å": {"Cu–Cl": 2.22, "Os–Cl": 2.34}, "neighbours": {"Cu": "3 Cl at 2.22 Å [CuCl₃ trigonal plane]", "Os": "6 Cl at 2.34 Å [OsCl₆ octahedron]", "Cl": "1 Cu at 2.22 Å and 1 Os at 2.34 Å (Cu–Cl–Os 113°)"}, "shortest_distances_of_other_pairs_Å": {"Cu–Os": 3.79}, "lowest_mixture_of_other_formulas": [{"formula": "CuCl2", "space_group": "C2/m", "share_of_atoms": 0.667, "formation_energy_eV_per_atom": -0.804, "structure_is_from": "the Materials Project"}, {"formula": "OsCl4", "space_group": "Cmmm", "share_of_atoms": 0.278, "formation_energy_eV_per_atom": -0.676, "structure_is_from": "the Materials Project"}, {"formula": "Os", "share_of_atoms": 0.056}], "energy_above_that_mixture_meV_per_atom": 49}, "structure": {"cell": {"a": 6.15, "c": 17.067}, "sites": [["Cu", "6c", 0, 0, 0.255], ["Os", "3a", 0, 0, 0], ["Cl", "18f", -0.0192, 0.2993, 0.9197]], "relaxed_in": "r²SCAN+rVV10", "before_relaxation": {"source": "a calculated one, made by putting other elements into a structure from the Materials Project or the Crystallography Open Database and relaxing it with the learned potential PET-OMat", "space_group": "R-3", "cell": {"a": 6.357, "c": 18.832}, "sites": [["Cu", "6c", 0, 0, 0.2688], ["Os", "3a", 0, 0, 0], ["Cl", "18f", 0.0015, 0.3028, 0.9269]]}}, "notes_on_the_results": {"notes": ["The states at the Fermi level are averaged over about 0.1 eV. Its bands overlap so little that this average may be what gives it most of them, so they and the Sommerfeld coefficient are only rough.", "Through its 3 Cl, Cu shares corners with 3 Os. Through its 6 Cl, Os shares corners with 6 Cu.", "The strongest bonds, judged by their lengths, form layers, and the shortest contact between those is Cu–Cl at 3.54 Å.", "Started from a learned potential's guess instead, DFT relaxes the crystal into another form, which isn't clearly lower.", "In its magnetic order, a distortion strains the crystal by up to 0.6% and shifts atoms by up to 0.02 Å, which is averaged out in the structure that is given.", "Any gap is under 0.05 eV, as the valence and conduction bands touch or nearly do.", "With spin–orbit coupling any gap is at most 0.05 eV."]}, "run_times": {"relaxation_and_ground_state": ["r²SCAN+rVV10 single point, 16 runs (9 atoms): from 7 s (100 k-points, light settings) to 27 s (100 k-points, spin-polarised, light settings) on 4 vCPUs (Intel Xeon), summing to 4.4 min.", "r²SCAN+rVV10 single point, 23 runs (spin-polarised, light settings): from 6 s (9 atoms, 4×4×4 k-mesh) to 60 s (36 atoms, 32 k-points) on 16 vCPUs, summing to 6.0 min.", "r²SCAN+rVV10 relaxation, 11 runs (spin-polarised): from 6 s (9 atoms, 98 k-points, 2 steps) to 2.7 min (18 atoms, 108 k-points, 7 steps) on 16 vCPUs, summing to 6.7 min.", "r²SCAN+rVV10 single point with band energies, 2 runs (18 atoms, 256 k-points, spin-polarised): 44 s (bands at 22 k-points) and 55 s (bands at 335 k-points) on 16 vCPUs.", "r²SCAN+rVV10 single point with density of states (18 atoms, 60 k-points, 480-point k-mesh for the density of states, spin-polarised): 1.9 min on 16 vCPUs (Intel Xeon).", "r²SCAN+rVV10+SOC single point with density of states (18 atoms, 60 k-points, 480-point k-mesh for the density of states): 15 min on 16 vCPUs (AMD EPYC).", "r²SCAN+rVV10+SOC single point with band energies, 2 runs (18 atoms, 60 k-points): 1.9 min (bands at 15 k-points) and 2.8 min (with a search for the band edges over many further k-points) on 16 vCPUs (Intel Xeon).", "Together these used 9.8 vCPU-hours."]}}